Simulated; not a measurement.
{"formula": "AgZnGaS3", "space_group": "Cm", "property": "elastic stiffness", "method": {"name": "r²SCAN, from the stresses under strains of about 1% with the atoms relaxed, at 0 K", "program": "dft", "known_error": "In our tests of r²SCAN on semiconductors and insulators without moments, the bulk modulus was typically 6% from the measured one (167 crystals), and the shear modulus 4%, mostly too high (57)."}, "notes": ["The constants are the independent ones, in Voigt's notation, with x along a and y in the plane of a and b.", "The first three moduli are a polycrystal's, as Hill's means of Reuss's and Voigt's bounds, and they give the sound speeds and the Debye temperature. The hydrostatic bulk modulus is a single crystal's, in the limit of zero pressure. The minimum conductivity is Cahill's estimate of what vibrations alone would carry in the same solid fully disordered, at high temperature, and isn't the crystal's.", "An elastically stable crystal can still have unstable vibrations.", "The remaining notes are on the crystal's structure and ground state.", "r²SCAN puts Cu's and Ag's filled d levels too high, so such a compound's gap is typically 0.6 to 1.1 eV too narrow, and can close."], "values": {"bulk_modulus_GPa": 71.2, "shear_modulus_GPa": 26.0, "young_modulus_GPa": 69.6, "poisson_ratio": 0.34, "elastically_stable": true, "elastic_constants_GPa": {"C11": 120, "C12": 40.5, "C13": 56.0, "C22": 110, "C23": 53.4, "C33": 112, "C44": 32.5, "C55": 27.5, "C66": 17.4, "C15": 0.1, "C25": -7.0, "C35": 11.8, "C46": -8.3}, "density_g_per_cm3": 4.5, "hydrostatic_bulk_modulus_GPa": 71.1, "bulk_modulus_bounds_GPa": [71.1, 71.4], "shear_modulus_bounds_GPa": [23.7, 28.3], "universal_anisotropy_index": 0.98, "bulk_over_shear_modulus": 2.74, "young_moduli_along_x_y_z_GPa": [89.6, 77.4, 66.0], "linear_compressibilities_along_x_y_z_per_TPa": [4.58, 5.36, 4.13], "longitudinal_sound_speed_km_per_s": 4.85, "transverse_sound_speed_km_per_s": 2.4, "mean_sound_speed_km_per_s": 2.7, "debye_temperature_K": 292, "minimum_lattice_thermal_conductivity_W_per_m_K": 0.71}, "structure": {"cell": {"a": 12.933, "b": 3.798, "c": 5.666, "beta": 115.86}, "sites": [["Ag", "2a", 0, 0, 0], ["Zn", "2a", 0.3326, 0, 0.3155], ["Ga", "2a", 0.6638, 0, 0.6643], ["S", "2a", 0.1777, 0, 0.4378], ["S", "2a", 0.4986, 0, 0.6981], ["S", "2a", 0.8182, 0, 0.0662]], "relaxed_in": "r²SCAN", "starting_structure": "a calculated one, made by putting other elements into a structure from the Materials Project or the Crystallography Open Database and relaxing it with the learned potential PET-OMat"}, "ground_state": {"method": "r²SCAN", "program": "dft", "energy_above_hull_meV_per_atom": 22, "magnetic_order": "none"}, "run_times": {"this_property": ["r²SCAN relaxation in a fixed cell for the elastic constants, 5 runs (6 atoms, 135 k-points): from 14 s (2 steps) to 25 s (5 steps) on 4 vCPUs (AMD EPYC), summing to 1.8 min.", "r²SCAN relaxation in a fixed cell for the elastic constants, 4 runs (6 atoms, 135 k-points): from 11 s (4 steps) to 14 s (5 steps) on 16 vCPUs (AMD EPYC), summing to 50 s.", "Together these used 21 vCPU-minutes."]}}